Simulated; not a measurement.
{"formula": "RbBeVO4", "space_group": "Pna2_1", "property": "refractive index and optical absorption", "method": {"name": "r²SCAN by independent particles, moved to HSE06's gap, without excitons, local fields, phonons or spin–orbit coupling", "program": "dft", "known_error": "In our tests on 54 crystals with direct gaps over 1.2 eV, it missed the refractive index measured below the gap by 3% on average, while Abbe numbers were about a quarter too high, and absorption near the edge was often only half the measured."}, "notes": ["The onsets share the error of HSE06's gap. In our tests on 35 oxides of early transition metals to which it gave over 4 eV, HSE06's gap was always wider than the measured one, mostly an edge of absorption, by 1.0 eV on average.", "The remaining notes are on the crystal's structure and ground state.", "In a chromate or an alkali metal's vanadate, the gap in r²SCAN can be too wide, as four were by 15 to 23% in our tests."], "caution": "The crystal's structure or ground state is in some doubt; see the notes after the results.", "structure": {"cell": {"a": 8.555, "b": 9.153, "c": 5.3}, "sites": [["Rb", "4a", 0.0053, 0.2122, 0], ["Be", "4a", 0.1934, 0.4138, 0.4826], ["V", "4a", 0.1939, 0.5784, 0.9817], ["O", "4a", 0.0029, 0.4215, 0.4845], ["O", "4a", 0.2417, 0.2488, 0.403], ["O", "4a", 0.2375, 0.0278, 0.7725], ["O", "4a", 0.24, 0.9556, 0.2604]], "relaxed_in": "r²SCAN", "starting_structure": "a guess, made by putting other elements into another crystal's structure, and relaxing or resizing it with learned potentials"}, "values": {"refractive_index_at_long_wavelengths": 1.81, "electronic_permittivity": 3.29, "refractive_index_at_589_nm": 1.85, "refractive_index_at_589_nm_by_polarisation": {"along a": 1.86, "along b": 1.85, "along c": 1.85}, "birefringence_at_long_wavelengths": 0.012, "birefringence_at_589_nm": 0.014, "abbe_number": 29, "onset_of_direct_absorption_at_1_per_μm_eV": 5.16, "onset_above_band_gap_eV": 0.05, "onset_of_direct_absorption_at_10_per_μm_eV": 5.32, "direct_absorption_at_589_nm_per_μm": 0, "efficiency_of_an_ideal_solar_cell_0.5_μm_thick_by_direct_absorption_percent": 0.0}, "ground_state": {"method": "r²SCAN", "program": "dft", "energy_above_hull_meV_per_atom": 8, "magnetic_order": "none"}, "notes_on_the_results": {"notes": ["Every transition is moved up by 1.22 eV, which makes the least direct gap 5.13 eV, as in HSE06. The band gap in HSE06 is 5.11 eV, and without phonons nothing is absorbed between the two.", "The transition across r²SCAN's least direct gap, at Γ, is weak: its Kane energy 2|p|²/m is 0.16 eV, as a mean over polarisations (0.18 along a, 0.00 along b and 0.30 along c). That is summed over the 2 transitions within about 0.03 eV of the lowest. The first transition at that point whose mean Kane energy is 1 eV or more lies 0.68 eV higher.", "Some polarisation reaches 1 per μm at 5.15 eV, and at 5.26 eV all of them do, a spread of 0.11 eV. By axis, it is first reached at 5.15 eV along a, 5.26 eV along b and 5.15 eV along c.", "Up to 12 eV, the mean ε₂, smoothed by 0.1 eV, has 5 peaks, of which the lowest in energy and the most prominent are 4.6 at 5.8 eV, 5.2 at 7.2 eV, 3.4 at 9.2 eV and 2.9 at 10.3 eV.", "The remaining notes are on the crystal's structure and ground state.", "The crystal lies 8 meV per atom above another structure of this formula, one from our own calculations in space group F-43m."]}, "run_times": {"this_property": ["HSE06 single point with band energies (28 atoms, 18 k-points, bands at 6 k-points): 49 s on 16 vCPUs (Intel Xeon).", "r²SCAN single point with independent-particle optics (28 atoms, 54 k-points, 203 bands, k·p interpolation between the k-points): 2.6 min on 4 vCPUs (Intel Xeon).", "r²SCAN single point with independent-particle optics (28 atoms, 54 k-points, 1 k-point for the optics, 70 empty bands): 85 s on 4 vCPUs (Intel Xeon).", "Together these used 29 vCPU-minutes."]}}